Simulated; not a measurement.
{"formula": "BaLa4In5", "space_group": "P4/mmm", "property": "relaxed structure and formation energy", "method": {"name": "r²SCAN", "program": "dft", "known_error": "On alloys and other crystals with few anions or none in our tests, it missed measured formation enthalpies by 0.05 eV per atom and volumes by 1.5% on average. Its competing phases and elements may have used any of our builds. Put on one zero, their energies agreed within 0.13 meV per atom in nine of ten, but about one magnetic run in fifty ended in another state."}, "notes": ["A learned potential took the relaxation's first steps, and DFT finished it. No distortion of lower symmetry was looked for, except any that an order of spins or orbitals brings, so the crystal may be unstable against one.", "The hull is built from a list of measured and predicted phases of these elements, in the same method. Most of those were relaxed by a learned potential and then loosely by DFT, which in a few left the potential's cell as it was.", "The states at the Fermi level are averaged over about 0.1 eV.", "A label such as La1 counts that element's sites, in the structure's order.", "The formation energy is relative to bcc Ba, double hcp La and tetragonal In.", "Our list of phases has no other structure of this formula, so none was compared."], "values": {"formation_energy_eV_per_atom": -0.612, "energy_above_hull_meV_per_atom": 32, "cohesive_energy_eV_per_atom": 3.59, "band_gap_eV": 0.0, "states_at_fermi_level_per_eV_per_atom": 0.55, "unenhanced_sommerfeld_coefficient_mJ_per_K2_per_mol_of_atoms": 1.31, "density_g_per_cm3": 6.49, "volume_Å3_per_atom": 32.4, "magnetic_order": "none", "dimensions_of_bonding": 3, "is_polar": false, "nearest_neighbours_Å": {"La–In": 3.38, "Ba–In": 3.7}, "neighbours": {"Ba": "8 In at 3.70 Å, 4 Ba at 4.02 Å and 2 La at 4.18 Å", "La1": "8 In (4 at 3.38 and 4 at 3.46 Å), 5 La (1 at 3.90 and 4 at 4.02 Å) and 1 Ba at 4.18 Å", "La2": "8 In (4 at 3.43 and 4 at 3.44 Å) and 6 La (1 at 3.88, 1 at 3.90 and 4 at 4.02 Å)", "In1": "8 La at 3.44 Å", "In2": "4 La at 3.38 Å and 4 Ba at 3.70 Å", "In3": "8 La (4 at 3.43 and 4 at 3.46 Å)"}, "shortest_distances_of_other_pairs_Å": {"In–In": 3.79}, "lowest_mixture_of_other_formulas": [{"formula": "LaIn", "space_group": "I4/mmm", "share_of_atoms": 0.8, "formation_energy_eV_per_atom": -0.66, "structure_is_from": "our own calculations"}, {"formula": "BaIn", "space_group": "Cmcm", "share_of_atoms": 0.2, "formation_energy_eV_per_atom": -0.579, "structure_is_from": "the Materials Project"}], "energy_above_that_mixture_meV_per_atom": 32}, "structure": {"cell": {"a": 4.021, "c": 20.034}, "sites": [["Ba", "1a", 0, 0, 0], ["La", "2g", 0, 0, 0.2086], ["La", "2g", 0, 0, 0.4031], ["In", "1d", 0.5, 0.5, 0.5], ["In", "2h", 0.5, 0.5, 0.1178], ["In", "2h", 0.5, 0.5, 0.3071]], "relaxed_in": "r²SCAN", "before_relaxation": {"source": "a calculated one from the Alexandria database", "space_group": "P4/mmm", "cell": {"a": 4.004, "c": 20.197}, "sites": [["Ba", "1a", 0, 0, 0], ["La", "2g", 0, 0, 0.2101], ["La", "2g", 0, 0, 0.4039], ["In", "1d", 0.5, 0.5, 0.5], ["In", "2h", 0.5, 0.5, 0.118], ["In", "2h", 0.5, 0.5, 0.3082]]}}, "notes_on_the_results": {"notes": ["No lower state came from starting with parallel or opposed spins."]}, "run_times": {"relaxation_and_ground_state": ["The learned potential PET-MAD, first guess at the structure, which DFT may not use (10 atoms): 12 s on 4 vCPUs (AMD EPYC).", "r²SCAN single point, 9 runs (10 atoms): from 10 s (98 k-points, light settings) to 37 s (98 k-points, spin-polarised, light settings) on 4 vCPUs (AMD EPYC), summing to 3.3 min.", "r²SCAN single point, 2 runs (20 atoms, 49 k-points, spin-polarised, light settings): 10 to 13 s each on 16 vCPUs (AMD EPYC).", "r²SCAN relaxation (10 atoms, 128 k-points, 5 steps): 11 s on 16 vCPUs (AMD EPYC).", "r²SCAN single point with band energies (10 atoms, 144 k-points, bands at 96 k-points): 14 s on 16 vCPUs (AMD EPYC).", "Together these used 27 vCPU-minutes."]}}